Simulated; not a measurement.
{"formula": "LiPrSn", "space_group": "P6_3mc", "property": "Bader charges", "method": {"name": "r²SCAN, with Bader's analysis of the density", "program": "our DFT code", "known_error": "In our tests on ten compounds of lanthanides with 4f in the core, our DFT code's charge on the lanthanide was 0.03 to 0.08 e higher than VASP's, and no other element's differed by more."}, "notes": ["A Bader charge is not an oxidation state: in a salt it's usually smaller, and in an alloy it also counts how the atoms share the space.", "Our own script averages the atoms' charges, and gives any maximum of the density on a bond between two like atoms of a non-metal or metalloid to those atoms.", "Electrons between the atoms, as in an electride, count as an atom's unless the density has a maximum there.", "The values leave out spin–orbit coupling.", "The remaining notes are on the crystal's structure and ground state.", "Pr is calculated as trivalent, with its 4f electrons held in the core, so their moment and levels are left out. Its PAW file is pslibrary's, regenerated with an added f projector that was set by agreement with VASP.", "The ground state's values with spin–orbit coupling are our DFT code's without it, plus the changes that VASP finds in r²SCAN, since our DFT code can't add it with our PAW files that hold 4f electrons in the core."], "caution": "The crystal's structure or ground state is in some doubt; see the notes after the results.", "structure": {"cell": {"a": 9.56, "c": 7.826}, "sites": [["Li", "2b", "1/3", "2/3", 0], ["Li", "6c", 0.1667, 0.8333, 0.3947], ["Pr", "2a", 0, 0, 0.1788], ["Pr", "6c", 0.4898, 0.5102, 0.6837], ["Sn", "2b", "1/3", "2/3", 0.4157], ["Sn", "6c", 0.1667, 0.8333, 0.9476]], "relaxed_in": "r²SCAN", "starting_structure": "a calculated one from the Materials Project"}, "values": {"mean_charges_e": {"Li": 0.84, "Pr": 1.38, "Sn": -2.22}, "mean_basin_volumes_Å3": {"Li": 3.8, "Pr": 25.0, "Sn": 48.6}}, "ground_state": {"method": "r²SCAN", "program": "our DFT code", "energy_above_hull_meV_per_atom": 0, "magnetic_order_without_4f_moments": "none"}, "notes_on_the_results": {"notes": ["The remaining notes are on the crystal's structure and ground state.", "Only estimates put some other structures of this formula higher, so one may still be lower. They rest partly on a stored DFT result in VASP's r²SCAN, shifted by a fit to the scale of our DFT code's r²SCAN, and partly on a structure that a learned potential relaxed, and DFT didn't.", "The ground state's bands, in r²SCAN, touch or overlap only slightly, and that functional can close a real gap."]}, "run_times": {"this_property": ["Our DFT code, r²SCAN single point with Bader charges (24 atoms, 189 k-points): 31 s on 16 vCPUs (AMD EPYC)."]}}